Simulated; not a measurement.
{"formula": "UCr4C4", "space_group": "I4/m", "property": "electric field gradients and quadrupole couplings", "method": {"name": "r²SCAN", "program": "dft", "known_error": "In our tests on 74 crystals, none a known magnet or with a U, 83 quadrupole couplings lay typically 10% from the measured ones, but small ones can be far off, and in four salts with nearly degenerate d orbitals Fe's Mössbauer splittings were mostly 1.6 to 3 times too large."}, "notes": ["The gradients are for atoms at rest. Vzz is the tensor's principal value of largest size. A coupling is the size of eQVzz/h, for the isotope's tabulated quadrupole moment Q (Stone, IAEA, INDC(NDS)-0833, 2021).", "Spin–orbit coupling is left out, which can move the gradients at and beside U. In our tests it moved some heavy elements' by next to nothing, and Bi's in Bi₂Se₃ by over half.", "The remaining notes are on the crystal's structure and ground state.", "A partly filled 5f shell has several states in r²SCAN, and a calculation can end in one that is up to 0.1 eV per atom above the lowest, with another gap and another ranking of the magnetic orders. In our tests, r²SCAN's volumes for metals with moments on uranium ran from 4% too small to 7% too large. In our tests against measurement, r²SCAN bound uranium's carbides too weakly, by 0.05 to 0.3 eV per atom, and most where they have least carbon.", "DFT can miss strong correlation in the 5f bands of uranium, so the real states at the Fermi level may be quite different.", "r²SCAN can give a metal moments that are too large, or that the real one lacks, and can choose the wrong order."], "caution": "Some of these results are doubtful; see the notes after them.", "structure": {"cell": {"a": 7.907, "c": 3.127}, "sites": [["U", "2a", 0, 0, 0], ["Cr", "8h", 0.1768, 0.3661, 0], ["C", "8h", 0.2607, 0.5973, 0]], "relaxed_in": "r²SCAN", "starting_structure": "a calculated one from the Materials Project"}, "values": {"sites": {"U": {"Vzz_1e21_V_per_m2": null}, "Cr": {"Vzz_1e21_V_per_m2": -3.19, "asymmetry": 0.48, "Vzz_axis": "at right angles to c (towards a neighbouring C)", "isotope": "53Cr", "quadrupole_coupling_size_MHz": 11.6, "highest_NQR_line_MHz": 6.0}, "C": {"Vzz_1e21_V_per_m2": 0.88, "asymmetry": 0.14}}}, "ground_state": {"method": "r²SCAN", "program": "dft", "energy_above_hull_meV_per_atom": 0, "magnetic_order": "antiferromagnetic"}, "notes_on_the_results": {"notes": ["In 10²¹ V/m², Vzz comes out as +16.7 (asymmetry 0.49) at U. That isn't given as a value, since the f shell may be partly filled, and this calculation can't be relied on for which of its orbitals are filled.", "By Löwdin's projections, Cr's d orbitals hold 4.99 electrons, and dxy + dx²−y² − (dxz + dyz)/2 − dz² is +0.04, with z along the axis of Vzz. These counts move charge from anions to cations, so they compare only between sites with like neighbours, and to about 0.03 electron. A positive imbalance makes Vzz more positive, but uneven p orbitals, which aren't counted, often outweigh it.", "At C, a coarser mesh of k-points may change the gradient by up to a quarter, or by 0.04 × 10²¹ V/m² where it is small.", "The gradients are those of the magnetic state, whose order, uneven filling of the orbitals or slight distortion can give a site a gradient or an asymmetry that the structure's symmetry forbids. Where it makes a site's atoms differ, the largest is given. Vzz runs from −3.19 to −2.27 at Cr and from +0.68 to +0.88 at C. An NQR line leaves out the hyperfine field of that order, which would split it.", "The remaining notes are on the crystal's structure and ground state.", "The ground state's moments on uranium are the spins alone, without the orbital moments that spin–orbit coupling brings. The real moments on uranium, and their order, may be quite different, and in many such metals they vanish.", "In its magnetic order, a distortion shifts atoms by up to 0.02 Å, which is averaged out in the structure that is given.", "Spin–orbit coupling takes the ground state's density of states at the Fermi level from 0.37 to 0.48 per eV per atom."]}, "run_times": {"this_property": ["r²SCAN single point with electric field gradients, 2 runs (18 atoms, spin-polarised): 59 s (450 k-points) and 2.3 min (896 k-points) on 16 vCPUs (AMD EPYC).", "r²SCAN single point (18 atoms, 648 k-points, spin-polarised): 1.8 min on 16 vCPUs (AMD EPYC).", "Together these used 80 vCPU-minutes."]}}